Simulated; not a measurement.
{"formula": "Co2ZnAl", "space_group": "P4/mmm", "property": "altermagnetism and spin splitting", "method": {"name": "r²SCAN", "program": "dft", "known_error": "Its classing of a given order agreed with a second analysis for all 137 antiferromagnets in our tests, so it is as sure as the calculated order and structure."}, "notes": ["The remaining notes are on the crystal's structure and ground state.", "r²SCAN puts the magnetic metals Cr, Fe and Co too low in energy beside many of their compounds, so one that has been made can seem unstable, most of all where that element is among its competing phases.", "r²SCAN can give a metal moments that are too large, or that the real one lacks, and can choose the wrong order."], "values": {"is_altermagnet": false, "largest_spin_moment_within_a_sphere_μB": 0.82}, "structure": {"cell": {"a": 2.834, "c": 5.736}, "sites": [["Co", "2g", 0, 0, 0.2533], ["Zn", "1c", 0.5, 0.5, 0], ["Al", "1d", 0.5, 0.5, 0.5]], "relaxed_in": "r²SCAN", "starting_structure": "a calculated one from the Alexandria database"}, "ground_state": {"method": "r²SCAN", "program": "dft", "energy_above_hull_meV_per_atom": 88, "magnetic_order": "antiferromagnetic"}, "notes_on_the_results": {"notes": ["In the calculated order, spins are opposed in 4/5 of the Co–Co pairs at 2.83 Å and in all at 2.91 Å. The real crystal's pattern can be another.", "It isn't an altermagnet, since a translation takes one spin's atoms to the other's, which makes the two spins' bands the same at every k-point. None of the orders that were searched is one."]}}